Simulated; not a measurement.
{"material": "β-Al₀.₂₅In₀.₂₅Ga₁.₅O₃/β-Ga₂O₃ on β-Ga₂O₃(010)", "family": "junctions of β-Ga₂O₃'s alloys", "design": {"substrate": "beta-Ga2O3", "face": "010", "first": "beta-Al0.25In0.25Ga1.5O3", "second": "beta-Ga2O3"}, "junction": "β-Al₀.₂₅In₀.₂₅Ga₁.₅O₃/β-Ga₂O₃ on β-Ga₂O₃(010)", "structure": "β-gallia", "substrate": "β-Ga₂O₃", "face": "(010)", "method": {"program": "dft", "version": "0.2.0 for most permittivities and relaxations of superlattices", "settings": "PAW at 520 eV. Each layer is relaxed in r²SCAN as a strained bulk crystal. Its band edges are those of a dielectric-dependent hybrid, which is PBE0 with its share of exact exchange set once to the inverse of the layer's electronic permittivity in r²SCAN. r²SCAN adds the shifts from a finer k-mesh and from spin–orbit coupling. The potentials at the atoms of an r²SCAN superlattice line up the two layers, whose middles are held while the interfaces relax, and the barriers are the mean of its two interfaces'."}, "check_against_measurements": {"summary": "The barrier for electrons was compared with 10 measured junctions of β-(Al,Ga)₂O₃ on β-Ga₂O₃ (Bhuiyan et al., 2020, 2021 and 2023; Wakabayashi et al., 2018), each a valence offset from photoemission plus measured gaps, with up to 52% Al, which was rounded to eighths. Its mean error was 0.07 eV in a value and 0.12 eV in a change between two junctions, but nine of the ten come from one laboratory and are uncertain by 0.15 to 0.2 eV, and four are on (100), which isn't offered here since its calculated value depends by up to 0.2 eV on where the alloy's cell is cut. The barrier for holes, on which the type of alignment rests, failed its check, and the face's effect, alloys with In or more Al, other substrates and the gaps are unchecked.", "properties": {"barrier for electrons": {"bar": "met", "least_change_taken_as_resolved": "0.2 eV"}}, "failed": {"barrier for holes": "an error in a change of 0.133 eV, against a bar of 0.06 and 0.125 for predicting no change"}}, "warnings": "An alloy is one small ordered cell, the interfaces are undoped, and the atoms don't vibrate. Whether a layer could be grown, or would relax its strain, separate or take another structure, is untested.", "definitions": "The barrier for electrons is the second layer's conduction edge less the first's, and that for holes is the first's valence edge less the second's. Of the four methods, the last is the result, and the only one that the check against measurements speaks of. The substrate only sets the lattice in the plane. Strain is positive under tension, against a lattice that in an alloy is interpolated linearly between calculated ones.", "barriers_from_the_first_layer_into_the_second_eV": {"r²SCAN": {"electrons": -0.009, "holes": 0.066}, "HSE06": {"electrons": 0.018, "holes": 0.069}, "dielectric-dependent hybrid": {"electrons": -0.004, "holes": 0.029}, "that hybrid with spin–orbit coupling": {"electrons": -0.004, "holes": 0.028}}, "calculated_alignment": "between straddling and staggered, as one barrier is under 0.1 eV", "layers": [{"material": "β-Al₀.₂₅In₀.₂₅Ga₁.₅O₃", "is_an_ordered_model_of_an_alloy": true, "strains_along_the_cell_vectors_in_the_plane_percent": [-0.5, -1.02], "principal_strains_in_the_plane_percent": [-1.34, -0.37], "strain_along_the_growth_percent": 0.46, "mean_bonds_A": {"In–O": 2.131, "Ga–O": 2.003, "Al–O": 1.948, "Ga–O in tetrahedra": 1.842}, "electronic_permittivity_r2scan": 3.69, "share_of_exact_exchange": 0.271, "orbitals_of_the_edges_r2scan": {"valence": {"O 2p": 0.985, "Ga 3d": 0.011}, "conduction": {"O 2s": 0.306, "O 2p": 0.038, "In 5s": 0.12, "Ga 4s": 0.487, "Ga 4p": 0.011, "Al 3s": 0.038}}, "gap_eV": {"r²SCAN": 2.966, "HSE06": 4.083, "dielectric-dependent hybrid": 5.015, "that hybrid with spin–orbit coupling": 5.016}, "structure_before_relaxing_A": {"symbols": ["O", "O", "O", "O", "O", "O", "O", "O", "O", "O", "O", "O", "In", "Ga", "Ga", "Al", "Ga", "Ga", "Ga", "Ga"], "cell": [[5.809, 0.0, 0.0], [-2.925066, 11.899769, 0.0], [0.0, 0.0, 3.08582]], "positions": [[0.156354, 1.963462, 0.0], [2.764431, 2.05866, 0.0], [0.04208, 5.902285, 0.0], [2.841854, 5.997484, 0.0], [0.119503, 9.841109, 0.0], [2.72758, 9.936307, 0.0], [4.304387, 0.047599, 1.54291], [1.582036, 3.891225, 1.54291], [4.190113, 3.986423, 1.54291], [-1.306179, 7.913346, 1.54291], [1.301898, 8.008545, 1.54291], [-1.420453, 11.85217, 1.54291], [2.990452, 4.045922, 0.0], [-0.106518, 7.853848, 0.0], [1.356015, 1.903963, 1.54291], [1.527919, 9.995806, 1.54291], [4.354899, 1.070979, 0.0], [-1.470965, 10.82879, 0.0], [-0.008432, 4.878905, 1.54291], [2.892366, 7.020864, 1.54291]]}, "structure_after_relaxing_A": {"symbols": ["O", "O", "O", "O", "O", "O", "O", "O", "O", "O", "O", "O", "In", "Ga", "Ga", "Al", "Ga", "Ga", "Ga", "Ga"], "cell": [[5.809, 0.0, 0.0], [-2.925066, 11.899769, 0.0], [0.0, 0.0, 3.084163]], "positions": [[0.108369, 1.820526, 0.0], [2.705071, 1.898684, 0.0], [0.097661, 5.990014, 0.0], [2.887297, 6.192791, 0.0], [0.155158, 9.88106, 0.0], [2.656668, 9.942785, 0.0], [4.295977, -0.058725, 1.542082], [1.487696, 3.821811, 1.542082], [4.365185, 3.966412, 1.542082], [-1.253187, 8.006634, 1.542082], [1.317648, 8.125497, 1.542082], [-1.466552, 11.758752, 1.542082], [2.988538, 4.06399, 0.0], [-0.062183, 7.920304, 0.0], [1.283253, 1.776055, 1.542082], [1.506962, 10.015277, 1.542082], [4.30332, 0.946083, 0.0], [-1.503131, 10.758053, 0.0], [0.044103, 4.976214, 1.542082], [2.921489, 7.195474, 1.542082]]}}, {"material": "β-Ga₂O₃", "is_an_ordered_model_of_an_alloy": false, "strains_along_the_cell_vectors_in_the_plane_percent": [0.0, 0.0], "principal_strains_in_the_plane_percent": [0.0, 0.0], "strain_along_the_growth_percent": -0.0, "mean_bonds_A": {"Ga–O": 1.998, "Ga–O in tetrahedra": 1.844}, "electronic_permittivity_r2scan": 3.77, "share_of_exact_exchange": 0.265, "orbitals_of_the_edges_r2scan": {"valence": {"O 2p": 0.986, "Ga 4p": 0.005, "Ga 3d": 0.007}, "conduction": {"O 2s": 0.318, "O 2p": 0.009, "Ga 4s": 0.66, "Ga 4p": 0.012}}, "gap_eV": {"r²SCAN": 3.023, "HSE06": 4.17, "dielectric-dependent hybrid": 5.04, "that hybrid with spin–orbit coupling": 5.041}, "structure_before_relaxing_A": {"symbols": ["O", "O", "O", "O", "O", "O", "O", "O", "O", "O", "O", "O", "Ga", "Ga", "Ga", "Ga", "Ga", "Ga", "Ga", "Ga"], "cell": [[5.809, 0.0, 0.0], [-2.925066, 11.899769, 0.0], [0.0, 0.0, 3.039]], "positions": [[0.156354, 1.963462, 0.0], [2.764431, 2.05866, 0.0], [0.04208, 5.902285, 0.0], [2.841854, 5.997484, 0.0], [0.119503, 9.841109, 0.0], [2.72758, 9.936307, 0.0], [4.304387, 0.047599, 1.5195], [1.582036, 3.891225, 1.5195], [4.190113, 3.986423, 1.5195], [-1.306179, 7.913346, 1.5195], [1.301898, 8.008545, 1.5195], [-1.420453, 11.85217, 1.5195], [2.990452, 4.045922, 0.0], [-0.106518, 7.853848, 0.0], [1.356015, 1.903963, 1.5195], [1.527919, 9.995806, 1.5195], [4.354899, 1.070979, 0.0], [-1.470965, 10.82879, 0.0], [-0.008432, 4.878905, 1.5195], [2.892366, 7.020864, 1.5195]]}, "structure_after_relaxing_A": {"symbols": ["O", "O", "O", "O", "O", "O", "O", "O", "O", "O", "O", "O", "Ga", "Ga", "Ga", "Ga", "Ga", "Ga", "Ga", "Ga"], "cell": [[5.809, 0.0, 0.0], [-2.925066, 11.899769, 0.0], [0.0, 0.0, 3.038931]], "positions": [[0.15384, 1.95406, 0.0], [2.766487, 2.062662, 0.0], [0.036774, 5.905395, 0.0], [2.84716, 5.994374, 0.0], [0.117447, 9.837107, 0.0], [2.730094, 9.945709, 0.0], [4.309693, 0.04449, 1.519465], [1.57998, 3.887223, 1.519465], [4.192627, 3.995825, 1.519465], [-1.308693, 7.903944, 1.519465], [1.303954, 8.012546, 1.519465], [-1.425759, 11.855279, 1.519465], [2.983887, 4.061075, 0.0], [-0.099953, 7.838694, 0.0], [1.36258, 1.88881, 1.519465], [1.521354, 10.01096, 1.519465], [4.352297, 1.077577, 0.0], [-1.468363, 10.822192, 0.0], [-0.00583, 4.872308, 1.519465], [2.889764, 7.027461, 1.519465]]}}], "superlattice": {"thicknesses_A": {"β-Al₀.₂₅In₀.₂₅Ga₁.₅O₃": 10.8, "β-Ga₂O₃": 10.6}, "atoms_held": [2, 5, 9, 12, 16, 19, 22, 25, 29, 32, 36, 39, 44, 47, 50, 53, 58, 61, 64, 67, 71, 74, 78, 81, 85, 88, 93, 96, 100, 103, 107, 110, 113, 116, 121, 124, 127, 130, 135, 138], "structure_before_relaxing_A": {"symbols": ["O", "O", "O", "O", "O", "O", "O", "O", "O", "O", "O", "O", "O", "O", "O", "O", "O", "O", "O", "O", "O", "O", "O", "O", "O", "O", "O", "O", "O", "O", "O", "O", "O", "O", "O", "O", "O", "O", "O", "O", "O", "O", "In", "In", "In", "In", "Ga", "Ga", "Ga", "Ga", "Ga", "Ga", "Al", "Al", "Al", "Al", "Ga", "Ga", "Ga", "Ga", "Ga", "Ga", "Ga", "Ga", "Ga", "Ga", "Ga", "Ga", "Ga", "Ga", "O", "O", "O", "O", "O", "O", "O", "O", "O", "O", "O", "O", "O", "O", "O", "O", "O", "O", "O", "O", "O", "O", "O", "O", "O", "O", "O", "O", "O", "O", "O", "O", "O", "O", "O", "O", "O", "O", "O", "O", "O", "O", "Ga", "Ga", "Ga", "Ga", "Ga", "Ga", "Ga", "Ga", "Ga", "Ga", "Ga", "Ga", "Ga", "Ga", "Ga", "Ga", "Ga", "Ga", "Ga", "Ga", "Ga", "Ga", "Ga", "Ga", "Ga", "Ga", "Ga", "Ga"], "cell": [[5.809, 0.0, 0.0], [-2.925066, 11.899769, 0.0], [0.0, 0.0, 21.430829]], "positions": [[0.108369, 1.820526, -0.0], [0.108369, 1.820526, 3.084163], [0.108369, 1.820526, 6.168326], [0.108369, 1.820526, 9.252489], [2.705071, 1.898684, 3.084163], [2.705071, 1.898684, 6.168326], [2.705071, 1.898684, 9.252489], [0.097661, 5.990014, -0.0], [0.097661, 5.990014, 3.084163], [0.097661, 5.990014, 6.168326], [0.097661, 5.990014, 9.252489], [2.887297, 6.192791, 3.084163], [2.887297, 6.192791, 6.168326], [2.887297, 6.192791, 9.252489], [0.155158, 9.88106, -0.0], [0.155158, 9.88106, 3.084163], [0.155158, 9.88106, 6.168326], [0.155158, 9.88106, 9.252489], [2.656668, 9.942785, 3.084163], [2.656668, 9.942785, 6.168326], [2.656668, 9.942785, 9.252489], [1.370911, 11.841044, 1.542082], [1.370911, 11.841044, 4.626245], [1.370911, 11.841044, 7.710408], [1.487696, 3.821811, 1.542082], [1.487696, 3.821811, 4.626245], [1.487696, 3.821811, 7.710408], [1.487696, 3.821811, 10.794571], [4.365185, 3.966412, 1.542082], [4.365185, 3.966412, 4.626245], [4.365185, 3.966412, 7.710408], [-1.253187, 8.006634, 1.542082], [-1.253187, 8.006634, 4.626245], [-1.253187, 8.006634, 7.710408], [-1.253187, 8.006634, 10.794571], [1.317648, 8.125497, 1.542082], [1.317648, 8.125497, 4.626245], [1.317648, 8.125497, 7.710408], [-1.466552, 11.758752, 1.542082], [-1.466552, 11.758752, 4.626245], [-1.466552, 11.758752, 7.710408], [-1.466552, 11.758752, 10.794571], [2.988538, 4.06399, -0.0], [2.988538, 4.06399, 3.084163], [2.988538, 4.06399, 6.168326], [2.988538, 4.06399, 9.252489], [-0.062183, 7.920304, 3.084163], [-0.062183, 7.920304, 6.168326], [-0.062183, 7.920304, 9.252489], [1.283253, 1.776055, 1.542082], [1.283253, 1.776055, 4.626245], [1.283253, 1.776055, 7.710408], [1.506962, 10.015277, 1.542082], [1.506962, 10.015277, 4.626245], [1.506962, 10.015277, 7.710408], [1.506962, 10.015277, 10.794571], [4.30332, 0.946083, -0.0], [4.30332, 0.946083, 3.084163], [4.30332, 0.946083, 6.168326], [4.30332, 0.946083, 9.252489], [-1.503131, 10.758053, 3.084163], [-1.503131, 10.758053, 6.168326], [-1.503131, 10.758053, 9.252489], [0.044103, 4.976214, 1.542082], [0.044103, 4.976214, 4.626245], [0.044103, 4.976214, 7.710408], [2.921489, 7.195474, 1.542082], [2.921489, 7.195474, 4.626245], [2.921489, 7.195474, 7.710408], [2.921489, 7.195474, 10.794571], [0.15384, 1.95406, 12.314036], [0.15384, 1.95406, 15.352967], [0.15384, 1.95406, 18.391898], [2.766487, 2.062662, 12.314036], [2.766487, 2.062662, 15.352967], [2.766487, 2.062662, 18.391898], [2.766487, 2.062662, 0.0], [0.036774, 5.905395, 12.314036], [0.036774, 5.905395, 15.352967], [0.036774, 5.905395, 18.391898], [2.84716, 5.994374, 12.314036], [2.84716, 5.994374, 15.352967], [2.84716, 5.994374, 18.391898], [2.84716, 5.994374, 0.0], [0.117447, 9.837107, 12.314036], [0.117447, 9.837107, 15.352967], [0.117447, 9.837107, 18.391898], [2.730094, 9.945709, 12.314036], [2.730094, 9.945709, 15.352967], [2.730094, 9.945709, 18.391898], [2.730094, 9.945709, 0.0], [4.309693, 0.04449, 10.79457], [4.309693, 0.04449, 13.833501], [4.309693, 0.04449, 16.872432], [4.309693, 0.04449, 19.911363], [1.57998, 3.887223, 13.833501], [1.57998, 3.887223, 16.872432], [1.57998, 3.887223, 19.911363], [4.192627, 3.995825, 10.79457], [4.192627, 3.995825, 13.833501], [4.192627, 3.995825, 16.872432], [4.192627, 3.995825, 19.911363], [-1.308693, 7.903944, 13.833501], [-1.308693, 7.903944, 16.872432], [-1.308693, 7.903944, 19.911363], [1.303954, 8.012546, 10.79457], [1.303954, 8.012546, 13.833501], [1.303954, 8.012546, 16.872432], [1.303954, 8.012546, 19.911363], [-1.425759, 11.855279, 13.833501], [-1.425759, 11.855279, 16.872432], [-1.425759, 11.855279, 19.911363], [2.983887, 4.061075, 12.314036], [2.983887, 4.061075, 15.352967], [2.983887, 4.061075, 18.391898], [-0.099953, 7.838694, 12.314036], [-0.099953, 7.838694, 15.352967], [-0.099953, 7.838694, 18.391898], [-0.099953, 7.838694, 0.0], [1.36258, 1.88881, 10.79457], [1.36258, 1.88881, 13.833501], [1.36258, 1.88881, 16.872432], [1.36258, 1.88881, 19.911363], [1.521354, 10.01096, 13.833501], [1.521354, 10.01096, 16.872432], [1.521354, 10.01096, 19.911363], [4.352297, 1.077577, 12.314036], [4.352297, 1.077577, 15.352967], [4.352297, 1.077577, 18.391898], [-1.468363, 10.822192, 12.314036], [-1.468363, 10.822192, 15.352967], [-1.468363, 10.822192, 18.391898], [-1.468363, 10.822192, 0.0], [-0.00583, 4.872308, 10.79457], [-0.00583, 4.872308, 13.833501], [-0.00583, 4.872308, 16.872432], [-0.00583, 4.872308, 19.911363], [2.889764, 7.027461, 13.833501], [2.889764, 7.027461, 16.872432], [2.889764, 7.027461, 19.911363]]}, "structure_after_relaxing_A": {"symbols": ["O", "O", "O", "O", "O", "O", "O", "O", "O", "O", "O", "O", "O", "O", "O", "O", "O", "O", "O", "O", "O", "O", "O", "O", "O", "O", "O", "O", "O", "O", "O", "O", "O", "O", "O", "O", "O", "O", "O", "O", "O", "O", "In", "In", "In", "In", "Ga", "Ga", "Ga", "Ga", "Ga", "Ga", "Al", "Al", "Al", "Al", "Ga", "Ga", "Ga", "Ga", "Ga", "Ga", "Ga", "Ga", "Ga", "Ga", "Ga", "Ga", "Ga", "Ga", "O", "O", "O", "O", "O", "O", "O", "O", "O", "O", "O", "O", "O", "O", "O", "O", "O", "O", "O", "O", "O", "O", "O", "O", "O", "O", "O", "O", "O", "O", "O", "O", "O", "O", "O", "O", "O", "O", "O", "O", "O", "O", "Ga", "Ga", "Ga", "Ga", "Ga", "Ga", "Ga", "Ga", "Ga", "Ga", "Ga", "Ga", "Ga", "Ga", "Ga", "Ga", "Ga", "Ga", "Ga", "Ga", "Ga", "Ga", "Ga", "Ga", "Ga", "Ga", "Ga", "Ga"], "cell": [[5.809, 0.0, 0.0], [-2.925066, 11.899769, 0.0], [0.0, 0.0, 21.430829]], "positions": [[0.117128, 1.881248, 0.01328], [0.103546, 1.837102, 3.093613], [0.108369, 1.820526, 6.168326], [0.108985, 1.868494, 9.253691], [2.704382, 1.90582, 3.097727], [2.705071, 1.898684, 6.168326], [2.715187, 1.914947, 9.248647], [0.059355, 5.938485, -0.01107], [0.092687, 5.978306, 3.081167], [0.097661, 5.990014, 6.168326], [0.066917, 5.941797, 9.275653], [2.884262, 6.185804, 3.096737], [2.887297, 6.192791, 6.168326], [2.865278, 6.173276, 9.226883], [0.138095, 9.863291, 0.06486], [0.154012, 9.882266, 3.089824], [0.155158, 9.88106, 6.168326], [0.14832, 9.871317, 9.257322], [2.657756, 9.940326, 3.098231], [2.656668, 9.942785, 6.168326], [2.656029, 9.95822, 9.236257], [1.374341, 11.851367, 1.555532], [1.370911, 11.841044, 4.626245], [1.369763, 11.844147, 7.711819], [1.500217, 3.825767, 1.537019], [1.487696, 3.821811, 4.626245], [1.497803, 3.823354, 7.723639], [1.53492, 3.852086, 10.884013], [4.363305, 3.941419, 1.525719], [4.365185, 3.966412, 4.626245], [4.356709, 3.962885, 7.729498], [-1.253293, 7.982981, 1.556914], [-1.253187, 8.006634, 4.626245], [-1.249981, 7.99632, 7.713922], [-1.280609, 7.950324, 10.784876], [1.30865, 8.111809, 1.560702], [1.317648, 8.125497, 4.626245], [1.313656, 8.121291, 7.713483], [-1.46282, 11.789043, 1.566017], [-1.466552, 11.758752, 4.626245], [-1.466663, 11.770742, 7.706057], [-1.447493, 11.808275, 10.768512], [3.001792, 4.068861, -0.03585], [2.993953, 4.06689, 3.07878], [2.988538, 4.06399, 6.168326], [3.001917, 4.068222, 9.30042], [-0.061441, 7.909789, 3.088323], [-0.062183, 7.920304, 6.168326], [-0.070186, 7.888488, 9.261375], [1.289033, 1.80333, 1.560484], [1.283253, 1.776055, 4.626245], [1.288741, 1.792692, 7.706181], [1.493734, 10.01292, 1.578413], [1.506962, 10.015277, 4.626245], [1.505021, 10.013207, 7.706514], [1.497686, 10.010858, 10.757094], [4.322602, 0.986116, 0.036638], [4.302677, 0.95768, 3.095569], [4.30332, 0.946083, 6.168326], [4.317532, 0.960106, 9.244862], [-1.504686, 10.759889, 3.089075], [-1.503131, 10.758053, 6.168326], [-1.500733, 10.770564, 9.246341], [0.042063, 4.956062, 1.544734], [0.044103, 4.976214, 4.626245], [0.044667, 4.964969, 7.710664], [2.914632, 7.194845, 1.561386], [2.921489, 7.195474, 4.626245], [2.920044, 7.194502, 7.706185], [2.899439, 7.118329, 10.797296], [0.143442, 1.887824, 12.311408], [0.15384, 1.95406, 15.352967], [0.154559, 1.906777, 18.387008], [2.75871, 2.03499, 12.313071], [2.766487, 2.062662, 15.352967], [2.755479, 2.043774, 18.393693], [2.711807, 1.918762, 0.021355], [0.065327, 5.957849, 12.333954], [0.036774, 5.905395, 15.352967], [0.061502, 5.948807, 18.364657], [2.854127, 6.019662, 12.285858], [2.84716, 5.994374, 15.352967], [2.857485, 6.016144, 18.414937], [2.8675, 6.168941, 0.044677], [0.13186, 9.855001, 12.266267], [0.117447, 9.837107, 15.352967], [0.121892, 9.846417, 18.3831], [2.690008, 9.948036, 12.239134], [2.730094, 9.945709, 15.352967], [2.728863, 9.927121, 18.400995], [2.688726, 9.938533, 0.092846], [4.297806, -0.037338, 10.789959], [4.303095, 0.034409, 13.838274], [4.309693, 0.04449, 16.872432], [4.300972, 0.019511, 19.908731], [1.575239, 3.883068, 13.834641], [1.57998, 3.887223, 16.872432], [1.537429, 3.856892, 19.817618], [4.27602, 3.979863, 10.948914], [4.195339, 4.009428, 13.855022], [4.192627, 3.995825, 16.872432], [4.279572, 3.97239, 19.755816], [-1.312287, 7.924057, 13.830952], [-1.308693, 7.903944, 16.872432], [-1.285903, 7.960602, 19.916205], [1.316795, 8.095228, 10.78042], [1.309999, 8.025888, 13.831515], [1.303954, 8.012546, 16.872432], [1.301039, 8.046602, 19.918716], [-1.43595, 11.827349, 13.817974], [-1.425759, 11.855279, 16.872432], [-1.45361, 11.799404, 19.93], [2.975829, 4.05242, 12.361046], [2.983887, 4.061075, 15.352967], [2.973278, 4.057822, 18.351224], [-0.089032, 7.87947, 12.316247], [-0.099953, 7.838694, 15.352967], [-0.093307, 7.869782, 18.381595], [-0.078113, 7.884376, 0.01146], [1.319847, 1.827468, 10.780461], [1.355661, 1.861776, 13.8229], [1.36258, 1.88881, 16.872432], [1.325641, 1.827858, 19.91736], [1.531147, 10.014581, 13.815824], [1.521354, 10.01096, 16.872432], [1.531441, 10.01654, 19.940267], [4.331494, 1.031982, 12.29312], [4.352297, 1.077577, 15.352967], [4.338915, 1.06761, 18.396311], [-1.488503, 10.791343, 12.293663], [-1.468363, 10.822192, 15.352967], [-1.473163, 10.810778, 18.386354], [-1.488832, 10.782161, 0.034038], [0.017643, 4.92239, 10.824192], [-0.003862, 4.884946, 13.829034], [-0.00583, 4.872308, 16.872432], [0.017842, 4.919472, 19.873926], [2.892767, 7.029219, 13.826962], [2.889764, 7.027461, 16.872432], [2.906393, 7.106604, 19.903465]]}}, "run_times": ["r²SCAN relaxation of a strained layer in the DFT code (20 atoms): 48 s on 16 vCPUs (AMD EPYC).", "r²SCAN bands and permittivity of a strained layer in the DFT code (20 atoms): 122 s on 16 vCPUs (AMD EPYC).", "r²SCAN, HSE06, dielectric-dependent hybrid and spin–orbit levels of a strained layer in the DFT code (20 atoms): 103 s on 16 vCPUs (AMD EPYC).", "r²SCAN relaxation of a strained layer in the DFT code (20 atoms): 43 s on 16 vCPUs (Intel Xeon).", "r²SCAN bands and permittivity of a strained layer in the DFT code (20 atoms): 545 s on 16 vCPUs (Intel Xeon).", "r²SCAN, HSE06, dielectric-dependent hybrid and spin–orbit levels of a strained layer in the DFT code (20 atoms): 74 s on 16 vCPUs (AMD EPYC).", "r²SCAN relaxation of the superlattice (140 atoms): 165 s on 16 vCPUs (Intel Xeon)."]}